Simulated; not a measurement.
{"formula": "MgCd3Se4", "space_group": "P-43m", "property": "piezoelectric response", "method": {"name": "r²SCAN+rVV10, from the Berry phases and stresses of strained cells, the Born charges and the vibrations at Γ, at 0 K, with the response to a field in r²SCAN", "program": "dft", "known_error": "In our tests of r²SCAN on three crystals like wurtzite, d₃₃ was 2 to 20% from the measured one, and a soft crystal's coefficients, or those whose electrons' and atoms' parts largely cancel, can be much further off."}, "notes": ["The coefficients are the independent ones of one domain, in Voigt's notation, with x along a and y in the plane of a and b. e is for a held strain, and d for a free crystal.", "The remaining notes are on the crystal's structure and ground state.", "The gap in r²SCAN+rVV10 is typically 20 to 30% too narrow, by our tests."], "caution": "Some of these results are doubtful; see the notes after them.", "structure": {"cell": {"a": 6.057}, "sites": [["Mg", "1a", 0, 0, 0], ["Cd", "3c", 0, 0.5, 0.5], ["Se", "4e", 0.2446, 0.2446, 0.2446]], "relaxed_in": "r²SCAN+rVV10", "starting_structure": "a calculated one from the Open Quantum Materials Database"}, "values": {"largest_longitudinal_e_C_per_m2": 0.26, "largest_longitudinal_d_pC_per_N": 5.9, "largest_shear_d_pC_per_N": 10.2, "size_of_hydrostatic_d_pC_per_N": 0.0, "largest_longitudinal_g_mV_m_per_N": 73.0, "largest_thickness_coupling_k2_percent": 1.1, "largest_shear_thickness_coupling_k2_percent": 2.9, "largest_clamped_film_e31f_C_per_m2": 0.25, "largest_harvesting_figure_GPa": 0.8, "e_C_per_m2": {"e14": 0.23}, "d_pC_per_N": {"d14": 10.2}, "elastic_constants_GPa": {"C11": 64.2, "C12": 47.7, "C44": 22.3}}, "ground_state": {"method": "r²SCAN+rVV10", "program": "dft", "energy_above_hull_meV_per_atom": 8, "magnetic_order": "none"}, "notes_on_the_results": {"notes": ["The longitudinal e is largest in size along [111], at +0.26 C/m². Of that, −0.67 comes from the electrons with the atoms held, and +0.93 from the atoms' shifts.", "A plate's most nearly longitudinal thickness vibration has a coupling k² of up to 1.1%, with the plate's normal along [111]. Along it, the static permittivity with the cell held is 8.9, and the stiffness against stretching is 83 GPa. A shear thickness vibration's k² is up to 2.9%, with the normal along [110].", "In a film that its substrate holds in the plane, the transverse coefficient e₃₁,f, which is the charge on its faces for a stretch in the plane, is up to 0.25 C/m² in size, with the film's normal along [111]. The harvesting figure e₃₁,f²/ε is up to 0.8 GPa, with the normal along [111], where the film's relative permittivity is 8.9.", "In size, the largest longitudinal d is 5.9 pC/N, along [111]. The largest voltage coefficient g of a plate with electrodes on its faces, which is d over the free crystal's permittivity, both along its normal, is 73.0 mV m/N, along [111]. The largest shear coefficient of any cut is 10.2 pC/N in size, with the field along [001], and the shear in the plane normal to the field. The crystal isn't polar, so an equal pressure on all sides gives no polarisation.", "The electrons' and the atoms' parts largely cancel, so e and the figures that follow from it are rough."]}, "run_times": {"this_property": ["r²SCAN+rVV10 finite-difference Γ-point phonons with their ground state (8 atoms, 5×5×5 k-mesh): 58 s on 16 vCPUs (Intel Xeon).", "r²SCAN DFPT permittivity and Born charges with their ground state (8 atoms, 5×5×5 k-mesh, 10×10×10 k-mesh for the field's response in a reduced basis): 85 s on 16 vCPUs (Intel Xeon).", "r²SCAN+rVV10 single point with Berry-phase polarisation, 3 runs (8 atoms, 6×6×6 k-mesh): 31 to 56 s each on 4 vCPUs (AMD EPYC), summing to 2.3 min.", "Together these used 47 vCPU-minutes."]}}